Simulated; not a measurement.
{"formula": "C6H9N3O2", "space_group": "P2_1", "property": "electric field gradients and quadrupole couplings", "method": {"name": "r²SCAN+rVV10", "program": "dft", "known_error": "In our tests on 74 crystals, 83 quadrupole couplings of various elements lay typically 10% from the measured ones, and within 25% four times in five, though small ones can be far off."}, "notes": ["The gradients are for atoms at rest. Vzz is the tensor's principal value of largest size. A coupling is the size of eQVzz/h, for the isotope's tabulated quadrupole moment Q (Stone, IAEA, INDC(NDS)-0833, 2021). A site's number counts its element's sites in the structure's order.", "Our tests had no ²H, and no ¹⁴N in a molecule. Where water or a CH₃, NH₃ or NH₄ group turns, a measured coupling is an average, and can be far smaller.", "The remaining notes are on the crystal's structure and ground state.", "In a crystal of molecules, the gap in r²SCAN+rVV10 was typically 35 to 45% narrower than by G₀W₀ in our tests."], "caution": "Some of these results are doubtful; see the notes after them.", "structure": {"cell": {"a": 5.1, "b": 7.07, "c": 9.43, "beta": 96.4}, "sites": [["C", "2a", 0.0549, 0, 0.0049], ["C", "2a", 0.0669, 0.8856, 0.4844], ["C", "2a", 0.1221, 0.0578, 0.8566], ["C", "2a", 0.1283, 0.8822, 0.7612], ["C", "2a", 0.1971, 0.9289, 0.6157], ["C", "2a", 0.428, 0.044, 0.4582], ["H", "2a", 0.0276, 0.6563, 0.1908], ["H", "2a", 0.0659, 0.3159, 0.2462], ["H", "2a", 0.1141, 0.3098, 0.5454], ["H", "2a", 0.1869, 0.9543, 0.2754], ["H", "2a", 0.2703, 0.7809, 0.8143], ["H", "2a", 0.3555, 0.2934, 0.9041], ["H", "2a", 0.422, 0.6156, 0.5936], ["H", "2a", 0.4484, 0.1572, 0.768], ["H", "2a", 0.477, 0.5876, 0.0639], ["O", "2a", 0.186, 0.4782, 0.9818], ["O", "2a", 0.2438, 0.9718, 0.0992], ["N", "2a", 0.2168, 0.9599, 0.386], ["N", "2a", 0.3802, 0.1571, 0.8678], ["N", "2a", 0.4246, 0.0282, 0.5977]], "relaxed_in": "r²SCAN+rVV10", "starting_structure": "a measured one from the Crystallography Open Database"}, "values": {"sites": {"C1": {"Vzz_1e21_V_per_m2": 3.75, "asymmetry": 0.19}, "C2": {"Vzz_1e21_V_per_m2": -2.1, "asymmetry": 0.6}, "C3": {"Vzz_1e21_V_per_m2": 3.17, "asymmetry": 0.16}, "C4": {"Vzz_1e21_V_per_m2": 1.08, "asymmetry": 0.89}, "C5": {"Vzz_1e21_V_per_m2": -1.43, "asymmetry": 0.05}, "C6": {"Vzz_1e21_V_per_m2": -1.97, "asymmetry": 0.07}, "H1": {"Vzz_1e21_V_per_m2": 2.68, "asymmetry": 0.07, "isotope": "2H", "quadrupole_coupling_size_MHz": 0.185, "highest_NQR_line_MHz": 0.142}, "H2": {"Vzz_1e21_V_per_m2": 2.74, "asymmetry": 0.04, "isotope": "2H", "quadrupole_coupling_size_MHz": 0.189, "highest_NQR_line_MHz": 0.144}, "H3": {"Vzz_1e21_V_per_m2": 2.95, "asymmetry": 0.1, "isotope": "2H", "quadrupole_coupling_size_MHz": 0.204, "highest_NQR_line_MHz": 0.158}, "H4": {"Vzz_1e21_V_per_m2": 2.47, "asymmetry": 0.15, "isotope": "2H", "quadrupole_coupling_size_MHz": 0.171, "highest_NQR_line_MHz": 0.134}, "H5": {"Vzz_1e21_V_per_m2": 2.62, "asymmetry": 0.05, "isotope": "2H", "quadrupole_coupling_size_MHz": 0.181, "highest_NQR_line_MHz": 0.138}, "H6": {"Vzz_1e21_V_per_m2": 2.61, "asymmetry": 0.01, "isotope": "2H", "quadrupole_coupling_size_MHz": 0.18, "highest_NQR_line_MHz": 0.136}, "H7": {"Vzz_1e21_V_per_m2": 2.91, "asymmetry": 0.09, "isotope": "2H", "quadrupole_coupling_size_MHz": 0.201, "highest_NQR_line_MHz": 0.156}, "H8": {"Vzz_1e21_V_per_m2": 2.5, "asymmetry": 0.06, "isotope": "2H", "quadrupole_coupling_size_MHz": 0.173, "highest_NQR_line_MHz": 0.132}, "H9": {"Vzz_1e21_V_per_m2": 2.49, "asymmetry": 0.06, "isotope": "2H", "quadrupole_coupling_size_MHz": 0.172, "highest_NQR_line_MHz": 0.131}, "O1": {"Vzz_1e21_V_per_m2": -12.8, "asymmetry": 0.58, "isotope": "17O", "quadrupole_coupling_size_MHz": 7.92, "highest_NQR_line_MHz": 2.25}, "O2": {"Vzz_1e21_V_per_m2": -12.6, "asymmetry": 0.45, "isotope": "17O", "quadrupole_coupling_size_MHz": 7.79, "highest_NQR_line_MHz": 2.25}, "N1": {"Vzz_1e21_V_per_m2": -3.19, "asymmetry": 0.85, "Vzz_axis": "at 90° to the line to its nearest atom, an H", "isotope": "14N", "quadrupole_coupling_size_MHz": 1.58, "highest_NQR_line_MHz": 1.52}, "N2": {"Vzz_1e21_V_per_m2": 2.75, "asymmetry": 0.11, "Vzz_axis": "towards a neighbouring C", "isotope": "14N", "quadrupole_coupling_size_MHz": 1.36, "highest_NQR_line_MHz": 1.06}, "N3": {"Vzz_1e21_V_per_m2": -7.09, "asymmetry": 0.18, "Vzz_axis": "at 50° to its shortest bond (to C)", "isotope": "14N", "quadrupole_coupling_size_MHz": 3.5, "highest_NQR_line_MHz": 2.79}}}, "ground_state": {"method": "r²SCAN+rVV10", "program": "dft", "energy_above_hull_meV_per_atom": 141, "magnetic_order": "none"}, "notes_on_the_results": {"notes": ["By Löwdin's projections, N1's p orbital along the axis of Vzz holds 1.47 electrons, and the two across it 1.26 each on average; N2's p orbital along the axis of Vzz holds 1.26 electrons, and the two across it 1.42 each on average; N3's p orbital along the axis of Vzz holds 1.56 electrons, and the two across it 1.20 each on average. These counts move charge from anions to cations, so they compare only between sites with like neighbours, and to about 0.03 electron. In our tests such counts followed large changes of a gradient, but not always those of about 10%.", "Where the asymmetry is near 1, Vzz's sign and axis say little."]}, "run_times": {"this_property": ["r²SCAN+rVV10 single point with electric field gradients (40 atoms, 120 k-points): 14 s on 16 vCPUs (AMD EPYC).", "r²SCAN+rVV10 single point (40 atoms, 120 k-points): 43 s on 16 vCPUs (Intel Xeon).", "Together these used 15 vCPU-minutes."]}}